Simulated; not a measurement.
{"formula": "Hf6In2N", "space_group": "Fm-3m", "property": "plasma frequency and Fermi velocity", "method": {"name": "r²SCAN", "program": "The DFT code and BoltzTraP2 26.3.1", "known_error": "In our tests on 28 metals, its plasma frequencies missed the measured ones by 13% in the median and were mostly too high, most of all in the magnets Fe and FeSn, at 1.7 and 2.6 times the measured."}, "notes": ["BoltzTraP2 interpolated the bands from 286 irreducible k-points. The sums over the Fermi surface are at 300 K, without spin–orbit coupling. The plasma frequency is Drude's, unscreened. All electrons are taken to have one mean free path λ, which isn't calculated. Correlations that make electrons heavier are left out."], "values": {"plasma_frequency_eV": 2.09, "rms_fermi_velocity_1e5_m_per_s": 1.82, "resistivity_times_mean_free_path_1e-16_ohm_m2": 22.0}, "structure": {"cell": {"a": 8.884}, "sites": [["Hf", "24e", 0.2553, 0, 0], ["In", "8c", 0.25, 0.25, 0.25], ["N", "4a", 0, 0, 0]], "relaxed_in": "r²SCAN", "starting_structure": "a calculated one from the Alexandria database"}, "ground_state": {"method": "r²SCAN", "program": "dft", "energy_above_hull_meV_per_atom": 71, "magnetic_order": "none"}, "notes_on_the_results": {"notes": ["On their own k-mesh, these sums have 0.99 states per eV and atom at the Fermi level."]}, "run_times": {"this_property": ["r²SCAN single point with band energies, 3 runs (9 atoms, 7×7×7 k-mesh): from 12 s (bands at 22 k-points) to 26 s (bands at 120 k-points) on 4 vCPUs (AMD EPYC), summing to 54 s.", "r²SCAN single point with band energies, 4 runs (9 atoms, 7×7×7 k-mesh): from 15 s to 24 s (both of those: bands at 320 k-points) on 16 vCPUs, summing to 72 s.", "BoltzTraP2, band interpolation and Boltzmann transport, 4 runs (9 atoms, 5 bands): from 4 s (120 irreducible k-points) to 5 s (56 irreducible k-points) on 4 vCPUs (Intel Xeon), summing to 18 s.", "Together these used 24 vCPU-minutes."]}}